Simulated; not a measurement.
{"formula": "AgGaSiSe4", "space_group": "I-4", "property": "band gap", "method": {"name": "HSE06, without phonons or spin–orbit coupling, but for the values that name the coupling", "program": "dft", "known_error": "In our tests on 80 compounds of Cu or Ag, HSE06 missed the measured gap by 0.35 eV on average, and was usually too narrow."}, "notes": ["HSE06's band edges were sought on its k-mesh, at points where the ground state's bands lie at or near their edges, and where its own levels pointed to a narrower gap. So a place that symmetry doesn't fix is usually taken from those bands, and is only rough.", "Coordinates of k are in the reciprocal axes of the conventional cell."], "structure": {"cell": {"a": 5.913, "c": 9.972}, "sites": [["Ag", "2a", 0, 0, 0], ["Ga", "2b", 0, 0, 0.5], ["Si", "2c", 0, 0.5, 0.25], ["Se", "8g", 0.2249, 0.2444, 0.3587]], "relaxed_in": "r²SCAN+rVV10", "starting_structure": "a calculated one from the Alexandria database"}, "values": {"band_gap_eV": 2.8, "gap_type": "indirect", "valence_top_at": "near k = (0.64, 0.15, 0)", "conduction_bottom_at": "Γ", "least_direct_gap_eV": 2.92, "least_direct_gap_at": "Γ", "band_gap_with_spin_orbit_eV": 2.78}, "measured": ["Measured on AgGaSiSe4 (orthorhombic): band gap 2.33 eV (300 K).", "Measured on AgGaSiSe4 (orthorhombic): band gap 2.63 eV."], "ground_state": {"method": "r²SCAN+rVV10", "program": "dft", "energy_above_hull_meV_per_atom": 0, "band_gap_eV": 2.18, "magnetic_order": "none"}, "notes_on_the_results": {"notes": ["The gap with spin–orbit coupling is HSE06's, less the 0.02 eV that the coupling takes from the gap in r²SCAN on this structure."]}, "run_times": {"this_property": ["HSE06 single point with band energies (7 atoms, 4×4×4 k-mesh, bands at 3 k-points): 31 s on 16 vCPUs (AMD EPYC).", "r²SCAN single point, 2 runs (7 atoms): 7 s (4×4×4 k-mesh) and 13 s (245 k-points) on 4 vCPUs (AMD EPYC).", "r²SCAN single point with band energies, 3 runs (7 atoms, 4×4×4 k-mesh): from 8 s (bands at 15 k-points) to 16 s (bands at 63 k-points) on 4 vCPUs (AMD EPYC), summing to 35 s.", "r²SCAN+SOC single point with band energies (7 atoms, 4×4×4 k-mesh, with a search for the band edges over many further k-points): 18 s on 16 vCPUs (AMD EPYC).", "Together these used 17 vCPU-minutes.", "Of these, the runs added for a study of the band edges with spin–orbit coupling (methods run: r²SCAN, r²SCAN+SOC) used 8.5 vCPU-minutes.", "A calculation may also rest on runs that weren't added for it."]}}